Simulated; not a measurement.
{"property": "hyperfine couplings of a paramagnetic defect, as ESR and ENDOR would see them", "host": "wurtzite GaN", "formula": "GaN", "defect": "an interstitial Rh", "symbol": "Rh_i", "charge": 1, "spin_S": "1", "method": "Every coupling is calculated by DFT, and not measured, in the plane-wave PAW program VASP 6.6.1 (a patched build), with the tensors as in Szász, Hornos, Marsman and Gali (Phys. Rev. B 88, 075202). Each is under its method's name: the screened hybrid HSE06; DD-PBE0, an unscreened hybrid with a share of 1/ε∞ = 0.184 of exact exchange (with ε∞ from r²SCAN in our DFT code); the meta-GGA r²SCAN; or the GGA PBEsol. With less exact exchange a trapped carrier tends to spread further. The cell has 156 sites, on r²SCAN's lattice from our DFT code, with the Γ point alone, a cutoff of 405 eV and the PAW files Ga_d_GW, N and Rh_sv_GW. The starting structure and the spin came from an earlier search over sites, shapes and spins, in r²SCAN and HSE06 in our DFT code. HSE06 relaxed it at that spin, aiming at forces under 0.05 eV/Å. Each method was then made self-consistent at that one structure and spin, from HSE06's orbitals. To show the one k-point's error, which is probably smaller in the hybrids, PBEsol was also run on a 2×2×2 Monkhorst–Pack mesh. The contact term includes VASP's perturbative term for the core's polarisation at N and Rh, which VASP finds with a GGA's potential in every method. It leaves out the frozen core's polarisation at Ga. No zero-field splitting is given, since this method can't give one for spins on heavier atoms or on separate anions. The calculation is scalar-relativistic, with no spin–orbit coupling, and so has no g shift and no orbital term. It has no vibrations either. Nuclear spins, moments and abundances are from EasySpin's table, after Stone (IAEA INDC(NDS)-0658 and 0650).", "lab_check": "For transition-metal guests' own nuclei, the method missed its check against 28 measured couplings: HSE06's median error in a coupling's size was 39%, with 8 within 30%. DD-PBE0's was 39%, r²SCAN's 51% and PBEsol's 48%. Even the 16 d³ and d⁵ ions of V to Fe, which have little orbital moment, were all too small in size in HSE06, by 30 to 57%. The 5 d⁷ and d⁸ ions of Co, Ni and Cu, whose orbital term is left out, were all too large, by 15 to 216%. For nuclei other than transition-metal guests' own, the method passed its check against 73 measured couplings of 45 centres: HSE06's median error in a coupling's size was 7%, with 65 within 30%. DD-PBE0's was 7%, r²SCAN's 10% and PBEsol's 19%. HSE06's median error in 16 measured quadrupole couplings' sizes was 8%, and 58 of 71 centres had the point group of their source's model. Signs weren't checked, and many of the measured values were read from abstracts or from others' tables. Another 8 measured centres have no finished calculation.", "known_error": "In tests in HSE06 on a few centres, the largest coupling of the atom with the most spin changed by up to 7% in a cell twice as large (5 centres, in SiC, AlN, Si₃N₄ and HfO₂), by up to 3% with a higher cutoff and finer grids (9 centres), and by under 1% when relaxed further (10). In the first two of those tests, weaker couplings changed by up to 11% and 6%. All of those were at the Γ point. For five more centres in smaller cells of InGaZnO₄, In₂O₃ and ZnO, three of them at a mean-value point, the higher cutoff and finer grids changed none by over 4%. In narrower gaps the spin reaches further, and the errors are larger: for Se⁺ in Si, in PBEsol, 512 sites on a mesh changed the nearest Si's coupling by about 20%, and a weaker one by over a factor of two. Each PAW file was tested on a few small radicals or free ions, against all-electron X2C in PySCF in the same functional, with the coupling's operator by our own code. Each isotope below has VASP's error in a for the worst test with s-like spin, and for the worst with pure p or d spin, whose a comes from polarisation alone, where there was such a test. Those errors are percentages of the all-electron HSE06 value, and a positive one lies on the side away from zero. With p or d spin, much of r²SCAN's and PBEsol's difference from HSE06 in a is this error in the core's treatment, so b and the atoms' spins compare the functionals more fairly. The field gradients weren't tested in that way. Quadrupole couplings of B, Zn, Ga, Ge and In may be somewhat off. Searching 47 defects again, with three times the random moves, found a state that was over 0.1 eV lower at 5 of their 154 stable charges (3%), all in oxides.", "definitions": "Couplings are for H = S·A·I, with the state's whole spin S, and include the sign of the isotope's magnetic moment. The isotropic part a is the contact term. The axial part b is half of the dipolar principal value of largest size, so an axial tensor has a + 2b along its axis and a − b across it. At g = 2, 28.0 MHz splits a line by 1 mT. Vzz is the electric field gradient's principal value of largest size, and η is |Vxx − Vyy|/|Vzz|. In the methods other than HSE06, b and Vzz are from the principal values whose axes lie nearest to HSE06's. An atom's spin is the net spin, in electrons, of all the space that is nearer to it than to any other atom, so a vacancy's is shared among its neighbours. The parts by angular momentum are those within its PAW sphere, which misses much of a diffuse orbital and can take in some of a neighbour's. Places are in Å from the defect's middle. They and the axes are in the Cartesian frame of the primitive cell below. A small v is a vacancy.", "notes": ["Another state, with S = 0, was relaxed too, and in HSE06 lies 0.12 eV above this one.", "Spin lies in the d shell of Rh. Except in high-spin d⁵ and octahedral d³, the missing orbital term can change its couplings by up to a factor of three, or even their sign.", "A list of an atom's neighbours stops at twelve, so more can lie within its range of lengths."], "structure_in_HSE06": {"in_words": "One Rh lies between the sites, with 6 N at 2.22 to 2.43 Å and 6 Ga at 2.29 to 2.61 Å.", "atoms_as_element_x_y_z_spin": ["Rh 0.00 0.00 0.00 1.41", "N 0.00 1.92 1.12 0.06", "N 1.66 -0.96 1.12 0.06", "N -1.67 -0.96 1.12 0.06", "Ga 1.79 -1.03 -1.00 -0.01", "Ga -1.79 -1.03 -1.01 -0.01", "Ga 0.00 2.06 -1.00 -0.01", "N 0.00 -1.87 -1.53 0.09", "N -1.62 0.94 -1.53 0.09", "N 1.63 0.94 -1.53 0.09", "Ga 0.00 -1.91 1.77 0.00", "Ga -1.66 0.96 1.77 0.00", "Ga 1.66 0.96 1.77 0.00"]}, "spin_on_all_atoms_by_element": {"HSE06": {"Ga": 0.08, "N": 0.52, "Rh": 1.41}, "DD-PBE0": {"Ga": 0.09, "N": 0.54, "Rh": 1.38}, "r²SCAN": {"Ga": 0.09, "N": 0.56, "Rh": 1.35}, "PBEsol": {"Ga": 0.13, "N": 0.63, "Rh": 1.24}, "PBEsol on the mesh": {"Ga": 0.13, "N": 0.64, "Rh": 1.24}}, "isotopes": {"¹⁰³Rh": {"I": "1/2", "γ/2π_MHz/T": -1.348, "natural_abundance_percent": 100.0, "tests_on_radicals": {"with pure d spin": {"all_electron_a_in_HSE06_MHz": 95.3, "VASP's_error_percent": {"HSE06": 2, "r²SCAN": 7, "PBEsol": 1}}}}, "⁶⁹Ga": {"I": "3/2", "γ/2π_MHz/T": 10.248, "Q_barn": 0.171, "natural_abundance_percent": 60.108, "tests_on_radicals": {"with s-like spin": {"all_electron_a_in_HSE06_MHz": 1783, "VASP's_error_percent": {"HSE06": -1, "r²SCAN": -3, "PBEsol": 0}}, "with pure p spin": {"all_electron_a_in_HSE06_MHz": -310, "VASP's_error_percent": {"HSE06": 22, "r²SCAN": 31, "PBEsol": 5}}, "VASP's_error_in_b_in_HSE06_percent": -2}}, "¹⁴N": {"I": "1", "γ/2π_MHz/T": 3.078, "Q_barn": 0.02044, "natural_abundance_percent": 99.632, "tests_on_radicals": {"with s-like spin": {"all_electron_a_in_HSE06_MHz": 127, "VASP's_error_percent": {"HSE06": 2, "r²SCAN": 13, "PBEsol": 5}}, "with pure p spin": {"all_electron_a_in_HSE06_MHz": 26.2, "VASP's_error_percent": {"HSE06": 6, "r²SCAN": 67, "PBEsol": 22}}, "VASP's_error_in_b_in_HSE06_percent": 3}}}, "about_the_shells": "No symmetry was imposed on the runs. The approximate point group has those of the crystal's operations that keep the nearby atoms within 0.07 Å (0.2 Å in a flexible network, if its bonds match), and the main spins and their couplings within 15%, in HSE06 or on a mesh if one was run. Spins and tensors are averaged over it, since the supercell and its k-point often have less symmetry than the defect. Where they split like nuclei by more than that, the group found is too low. A shell is the nuclei of one element that lie about as far from the defect's middle and whose principal values match within about 5% of the largest, by symmetry or by chance. Its values are their mean, and its place, neighbours and axis are those of one of them. Only the defect's own atoms, those with the most spin and the most strongly coupled are given, and none that lies nearly as close to the defect's image in the next cell. The values are for one frozen structure, whose spin can be gathered on fewer atoms than ESR finds. A real centre that hops or tunnels between like distortions shows their average, and one on another of the host's sites may differ.", "approximate_point_group": "C3v", "shells": [{"nucleus": "¹⁰³Rh", "count": 1, "role": "the defect's own and the one with the most spin in HSE06", "place_Å": "0.00 0.00 0.00", "neighbours": "6 N at 2.22 to 2.43 Å and 6 Ga at 2.29 to 2.61 Å", "spin_on_each_atom": {"HSE06": 1.407, "DD-PBE0": 1.375, "r²SCAN": 1.35, "PBEsol": 1.24, "PBEsol on the mesh": 1.239}, "spin_in_its_sphere_in_HSE06": {"s": 0.001, "p": 0.001, "d": 1.389}, "isotropic_a_MHz": {"HSE06": 57.7, "DD-PBE0": 53.7, "r²SCAN": 65.5, "PBEsol": 32.0, "PBEsol on the mesh": 31.9}, "core's_part_of_a_in_HSE06_MHz": 14.2, "axial_b_MHz": {"HSE06": 2.17, "DD-PBE0": 2.17, "r²SCAN": 2.12, "PBEsol": 2.21, "PBEsol on the mesh": 2.22}, "principal_values_in_HSE06_MHz": [62.1, 55.5, 55.5], "axis_of_b_in_HSE06": "0.00 0.00 1.00"}, {"nucleus": "⁶⁹Ga", "count": 3, "place_Å": "-3.24 -1.87 1.73", "from_the_nearest_atom_with_the_most_spin_Å": 4.12, "neighbours": "4 N at 1.92 to 1.94 Å", "spin_on_each_atom": {"HSE06": 0.02, "DD-PBE0": 0.021, "r²SCAN": 0.022, "PBEsol": 0.024, "PBEsol on the mesh": 0.024}, "spin_in_its_sphere_in_HSE06": {"s": 0.008, "p": 0.015, "d": 0.001}, "isotropic_a_MHz": {"HSE06": 80.1, "DD-PBE0": 83.1, "r²SCAN": 93.7, "PBEsol": 96.2, "PBEsol on the mesh": 96.4}, "axial_b_MHz": {"HSE06": 5.13, "DD-PBE0": 5.3, "r²SCAN": 5.51, "PBEsol": 5.81, "PBEsol on the mesh": 5.79}, "principal_values_in_HSE06_MHz": [90.3, 75.0, 74.9], "axis_of_b_in_HSE06": "0.83 0.48 -0.29", "quadrupole_coupling_eQVzz/h_MHz": {"HSE06": 5.15, "DD-PBE0": 5.3, "r²SCAN": 5.13, "PBEsol": 5.98, "PBEsol on the mesh": 5.94}, "η_in_HSE06": 0.1}, {"nucleus": "⁶⁹Ga", "count": 3, "place_Å": "-1.79 -1.03 -1.01", "from_the_nearest_atom_with_the_most_spin_Å": 2.3, "neighbours": "4 N at 1.84 to 2.13 Å and 1 Rh at 2.30 Å", "spin_on_each_atom": {"HSE06": -0.007, "DD-PBE0": -0.006, "r²SCAN": -0.006, "PBEsol": -0.003, "PBEsol on the mesh": -0.003}, "spin_in_its_sphere_in_HSE06": {"s": -0.004, "p": -0.005, "d": -0.001}, "isotropic_a_MHz": {"HSE06": -38.2, "DD-PBE0": -36.0, "r²SCAN": -30.7, "PBEsol": -28.3, "PBEsol on the mesh": -28.0}, "axial_b_MHz": {"HSE06": 1.42, "DD-PBE0": 1.38, "r²SCAN": 1.35, "PBEsol": 1.23, "PBEsol on the mesh": 1.21}, "principal_values_in_HSE06_MHz": [-39.7, -39.5, -35.4], "axis_of_b_in_HSE06": "0.18 0.10 0.98", "quadrupole_coupling_eQVzz/h_MHz": {"HSE06": -60.3, "DD-PBE0": -60.4, "r²SCAN": -60.1, "PBEsol": -60.3, "PBEsol on the mesh": -60.3}, "η_in_HSE06": 0.21}, {"nucleus": "⁶⁹Ga", "count": 3, "place_Å": "0.00 -1.84 -3.50", "from_the_nearest_atom_with_the_most_spin_Å": 3.95, "neighbours": "4 N at 1.94 to 1.96 Å", "spin_on_each_atom": {"HSE06": 0.01, "DD-PBE0": 0.011, "r²SCAN": 0.011, "PBEsol": 0.013, "PBEsol on the mesh": 0.013}, "spin_in_its_sphere_in_HSE06": {"s": 0.002, "p": 0.006, "d": 0.001}, "isotropic_a_MHz": {"HSE06": 21.7, "DD-PBE0": 23.4, "r²SCAN": 26.1, "PBEsol": 30.7, "PBEsol on the mesh": 28.5}, "axial_b_MHz": {"HSE06": 2.25, "DD-PBE0": 2.36, "r²SCAN": 2.42, "PBEsol": 2.72, "PBEsol on the mesh": 2.75}, "principal_values_in_HSE06_MHz": [26.2, 19.6, 19.2], "axis_of_b_in_HSE06": "0.00 -0.22 0.98", "quadrupole_coupling_eQVzz/h_MHz": {"HSE06": 7.26, "DD-PBE0": 7.23, "r²SCAN": 7.11, "PBEsol": 7.08, "PBEsol on the mesh": 7.16}, "η_in_HSE06": 0.3}, {"nucleus": "¹⁴N", "count": 3, "place_Å": "0.00 -1.87 -1.53", "from_the_nearest_atom_with_the_most_spin_Å": 2.42, "neighbours": "4 Ga at 1.94 to 2.05 Å and 1 Rh at 2.42 Å", "spin_on_each_atom": {"HSE06": 0.091, "DD-PBE0": 0.093, "r²SCAN": 0.095, "PBEsol": 0.102, "PBEsol on the mesh": 0.102}, "spin_in_its_sphere_in_HSE06": {"s": 0.013, "p": 0.058}, "isotropic_a_MHz": {"HSE06": 18.8, "DD-PBE0": 18.9, "r²SCAN": 20.5, "PBEsol": 19.9, "PBEsol on the mesh": 19.8}, "core's_part_of_a_in_HSE06_MHz": -1.93, "axial_b_MHz": {"HSE06": 2.37, "DD-PBE0": 2.41, "r²SCAN": 2.43, "PBEsol": 2.46, "PBEsol on the mesh": 2.47}, "principal_values_in_HSE06_MHz": [23.5, 16.4, 16.4], "axis_of_b_in_HSE06": "0.00 0.75 0.66", "quadrupole_coupling_eQVzz/h_MHz": {"HSE06": -0.58, "DD-PBE0": -0.58, "r²SCAN": -0.57, "PBEsol": -0.59, "PBEsol on the mesh": -0.59}, "η_in_HSE06": 0.58}, {"nucleus": "¹⁴N", "count": 3, "place_Å": "-1.67 -0.96 1.12", "from_the_nearest_atom_with_the_most_spin_Å": 2.22, "neighbours": "4 Ga at 1.92 to 2.13 Å and 1 Rh at 2.22 Å", "spin_on_each_atom": {"HSE06": 0.059, "DD-PBE0": 0.061, "r²SCAN": 0.064, "PBEsol": 0.072, "PBEsol on the mesh": 0.072}, "spin_in_its_sphere_in_HSE06": {"s": 0.008, "p": 0.035}, "isotropic_a_MHz": {"HSE06": 12.7, "DD-PBE0": 12.7, "r²SCAN": 14.0, "PBEsol": 12.6, "PBEsol on the mesh": 12.6}, "core's_part_of_a_in_HSE06_MHz": -1.15, "axial_b_MHz": {"HSE06": 1.75, "DD-PBE0": 1.79, "r²SCAN": 1.84, "PBEsol": 1.87, "PBEsol on the mesh": 1.87}, "principal_values_in_HSE06_MHz": [16.2, 11.1, 10.8], "axis_of_b_in_HSE06": "0.79 0.46 -0.41", "quadrupole_coupling_eQVzz/h_MHz": {"HSE06": 1.03, "DD-PBE0": 1.07, "r²SCAN": 1.03, "PBEsol": 1.19, "PBEsol on the mesh": 1.19}, "η_in_HSE06": 0.01}, {"nucleus": "⁶⁹Ga", "count": 3, "place_Å": "0.00 -1.91 1.77", "from_the_nearest_atom_with_the_most_spin_Å": 2.6, "neighbours": "4 N at 1.92 to 2.02 Å and 1 Rh at 2.60 Å", "spin_on_each_atom": {"HSE06": -0.004, "DD-PBE0": -0.004, "r²SCAN": -0.004, "PBEsol": -0.002, "PBEsol on the mesh": -0.002}, "spin_in_its_sphere_in_HSE06": {"s": -0.001, "p": -0.001}, "isotropic_a_MHz": {"HSE06": -6.47, "DD-PBE0": -6.31, "r²SCAN": -5.83, "PBEsol": -6.33, "PBEsol on the mesh": -6.58}, "axial_b_MHz": {"HSE06": -0.47, "DD-PBE0": -0.49, "r²SCAN": -0.43, "PBEsol": -0.59, "PBEsol on the mesh": -0.59}, "principal_values_in_HSE06_MHz": [-7.41, -6.19, -5.82], "axis_of_b_in_HSE06": "0.00 0.72 0.69", "quadrupole_coupling_eQVzz/h_MHz": {"HSE06": -18.3, "DD-PBE0": -18.1, "r²SCAN": -17.8, "PBEsol": -17.7, "PBEsol on the mesh": -17.6}, "η_in_HSE06": 0.66}, {"nucleus": "¹⁴N", "count": 3, "place_Å": "3.19 1.84 -4.12", "from_the_nearest_atom_with_the_most_spin_Å": 5.52, "neighbours": "4 Ga at 1.94 to 1.95 Å", "spin_on_each_atom": {"HSE06": 0.007, "DD-PBE0": 0.007, "r²SCAN": 0.008, "PBEsol": 0.01, "PBEsol on the mesh": 0.01}, "spin_in_its_sphere_in_HSE06": {"s": 0.001, "p": 0.004}, "isotropic_a_MHz": {"HSE06": 1.2, "DD-PBE0": 1.27, "r²SCAN": 1.54, "PBEsol": 1.65, "PBEsol on the mesh": 1.44}, "core's_part_of_a_in_HSE06_MHz": -0.14, "axial_b_MHz": {"HSE06": 0.18, "DD-PBE0": 0.2, "r²SCAN": 0.21, "PBEsol": 0.23, "PBEsol on the mesh": 0.24}, "principal_values_in_HSE06_MHz": [1.58, 1.02, 1.02], "axis_of_b_in_HSE06": "-0.54 -0.31 0.79", "quadrupole_coupling_eQVzz/h_MHz": {"HSE06": 0.05, "DD-PBE0": 0.05, "r²SCAN": 0.05, "PBEsol": 0.05, "PBEsol on the mesh": 0.04}}], "agreement_between_methods": {"about": "Each is against HSE06. The overlap is 1 − Σ|s − s′|/Σ(|s| + |s′|) over all atoms, and is 1 where their spins are the same. The counts and the mean are over the shells above that have a principal value of 5 MHz or more in HSE06, and the mean is of the changes' sizes, in the principal value whose axis lies nearest to that of HSE06's largest.", "DD-PBE0": {"overlap_of_the_atoms'_spins": 0.98, "shells_with_the_same_sign_of_a": "7 of 7", "same_strongest_shell": true, "mean_change_in_the_largest_principal_value_percent": 4}, "r²SCAN": {"overlap_of_the_atoms'_spins": 0.97, "shells_with_the_same_sign_of_a": "7 of 7", "same_strongest_shell": true, "mean_change_in_the_largest_principal_value_percent": 13}, "PBEsol": {"overlap_of_the_atoms'_spins": 0.92, "shells_with_the_same_sign_of_a": "7 of 7", "same_strongest_shell": true, "mean_change_in_the_largest_principal_value_percent": 19}}, "host_crystal": {"space_group": "P6_3mc", "primitive_cell_Å": ["3.1839 0.0000 0.0000", "-1.5920 2.7574 0.0000", "0.0000 0.0000 5.1846"], "supercell_matrix": [[3, -1, 1], [-2, -3, 2], [1, -2, -2]], "nearest_image_Å": 12.6}, "run_times": ["a rough start in PBEsol or PBEsol+U, an HSE06 relaxation, and the couplings in HSE06 and then in the three other methods, and in PBEsol on a mesh, in VASP (157 atoms): 8,871 s on 32 vCPUs (Intel Xeon).", "a rough start in PBEsol or PBEsol+U and an HSE06 relaxation of the other state, in VASP (157 atoms): 4,820 s on 32 vCPUs (AMD EPYC)."]}